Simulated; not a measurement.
{"formula": "CuSbS2", "space_group": "Pnma", "property": "a calculation that gave no result", "of": "the paramagnet's gap, local moments and mass enhancement, from its d electrons' repulsion", "method": {"name": "DFT+DMFT, starting from the crystal as relaxed in r²SCAN+rVV10", "program": "Quantum ESPRESSO 7.5", "settings": {"double_counting": "fixed", "kelvin": 600, "anion_u": true}, "in_general": "Dynamical mean-field theory solves open d shells' density–density repulsion by quantum Monte Carlo, without magnetic order, spin–orbit coupling or correlations between atoms. It starts from DFT, with a fixed U lowering anions' p levels. U is from linear response (±0.5 eV), and J 70% of the atom's. Gaps are mostly within 1 eV of measurement (Fe₂O₃'s is nearly doubled), γ within about threefold. Some Mott insulators stay metallic. Its bands are r²SCAN's, or PBEsol's if that loop fails, lets a d count run away or loses a high spin. In our tests its gaps on r²SCAN's and PBEsol's bands differed by up to about 0.8 eV, either way. On r²SCAN's its γ was lower in 9 of 10 metals, typically by 15%, and so further below measurement in 8. On r²SCAN's bands over a third of the high-spin oxides of Mn, Fe and Co didn't settle, and so got no values. On PBEsol's, the fluoride MnF₂'s gap is 2 to 4 eV too narrow. Quantum ESPRESSO gives the bands and U. TRIQS gives the orbitals and lattice sums, and w2dynamics the Monte Carlo, which TRIQS repeats. Our own scripts run the loop, fit the self-energy, and derive gaps, masses and γ."}, "notes": ["Its times may leave out other runs that it had begun."], "structure": {"cell": {"a": 6.045, "b": 3.772, "c": 14.409}, "sites": [["Cu", "4c", 0.2458, 0.25, 0.1736], ["Sb", "4c", 0.2738, 0.25, 0.9364], ["S", "4c", 0.1216, 0.25, 0.3224], ["S", "4c", 0.378, 0.25, 0.5986]], "relaxed_in": "r²SCAN+rVV10", "starting_structure": "a measured one from the Crystallography Open Database"}, "notes_on_the_results": {"notes": ["In PBEsol without spin, the d shell of Cu has under 0.25 states in the nearest 1.5 eV of the filled bands or of the empty ones. That is this method's cut-off, so it finds no open shell to correlate."]}, "run_times": {"this_calculation": ["Quantum ESPRESSO, PBEsol ground state with its orbital projections (16 atoms): 36 s on 16 vCPUs (AMD EPYC)."]}}